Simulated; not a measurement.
{"title": "A matched pair for the selective deposition of Mo: MoF₆, with no inhibitor, on WC(0001) and on Si₃N₄", "precursor": "MoF₆ [molybdenum hexafluoride]", "co-reactant": "H₂ [hydrogen]", "series": ["Selective deposition: MoF₆ [molybdenum hexafluoride], with no inhibitor, on two surfaces. The first is each member in turn, and the second is amorphous Si₃N₄ with 4.3 NH₂ and 4.3 NH per nm²"], "method": "Plane-wave PAW DFT, on periodic slabs. Learned potentials quenched any glass and proposed the poses and paths, and r²SCAN+rVV10 refined the lowest, so it gives the structures, bond lengths and charges. The other functionals' energies are single points on those structures, with hybrids only where the slab has a gap. A lower pose or path may exist, and only a few sorts of first reaction were searched.", "known_errors": "Such calculations failed our test of whether they predict a measured selectivity. A kinetic rule, which we fixed beforehand, turned their energies into a call of growth on one surface, on the other, or with no selectivity. It was right for 22 of 50 published cases (44%), where always saying “no selectivity” is right for 25. Of the 25 selective cases it got 6 and had 3 backwards, and it called 9 of the other 25 selective. Where all the functionals agreed it was right for 19 of 38. On 24 further cases it got 11, as does that same guess. This tests the slabs, the energies and that rule together, and says nothing of any one energy's accuracy. The simpler comparisons of rates that are given here weren't tested themselves, and neither they nor the methods' agreement should be read as a forecast of whether or where a film grows. Each surface is one small, ideal patch, which is taken to stay as it is. A rate is that of the most reactive site that was found, however scarce, so a face with few such sites can seem as reactive as one with many. Steps, grain boundaries, dirt, later reactions, the precursor's decomposition in the gas and the growth of nuclei are left out, so a ratio of first steps' rates isn't a film's selectivity. This method's transition states missed our check against measurements: r²SCAN+rVV10 put 18 of 19, mostly of small molecules on silicon and metals, lower against the gas than experiments do, and was off by 0.38 eV on average (76% of their mean size, or 3.7 decades in a rate at 250 °C), and rev-vdW-DF2 by 0.30 eV (59%). A second check judged r²SCAN+rVV10's mean errors by pass marks that we fixed beforehand. Its measurements are mostly of small molecules, and its desorptions mostly of weakly bound ones, near 200 K. The 55 free-energy barriers to desorption from metals were 22% off, mostly too high, which passes, but is no better than guessing one value for all (rev-vdW-DF2 was 30% off, mostly too low, and misses). Without Au and Ag r²SCAN+rVV10's error is 32%, which would miss. The 31 on bare oxides and graphite were 18% off, which passes (rev-vdW-DF2 was 29% off, and misses). The 20 prefactors of desorption were 1.5 decades off, mostly too high, which only just passes, but is no better than guessing one value for all. The 16 free-energy barriers to a first reaction on metals were 26% off, mostly too low, which misses (rev-vdW-DF2 was 26% off, mostly too low, and misses). The 14 free-energy barriers to a layer's decomposition on metals were 51% off, mostly too high, which misses, and is no better than guessing one value for all (rev-vdW-DF2 was 50% off, and misses). The worst was four times too high, in a perfect layer that left its fragments no free site, and 3 more layers gave no value. The 10 chances that a precursor reacts at a collision were 4.2 decades off, too high in 8, which misses, and is no better than guessing one value for all (rev-vdW-DF2 was 4.0 decades off, too high in 8, and misses). About half of those references are our estimates from the dose that saturates a face, whereas the calculation is for its best site. The 12 chances that H₂ or CH₄ reacts at a collision with a metal were 1.6 decades off, too high in 12, which passes (rev-vdW-DF2 was 1.0 decades off, too high in 10, and passes). The 43 full layers' densities were 27% off, which misses. On metals the outcome was right for 42 of 43 molecules that react on heating, and 18 of 27 that leave whole, which misses. Another 5 of its slowest cases hadn't ended. No rate was checked for a precursor of Mo, Ru or Hf, on a native oxide, or for any precursor on a layer. The Si₃N₄ slab isn't in its lowest form. The values here count from the slab as it was prepared, unless they say otherwise.", "definitions": "Energies are electronic ones, in eV, with no zero-point term. A binding energy, a top and a reaction energy count from the surface and the molecule apart, and are negative where they lie lower. A reaction's top is its highest saddle, or what stands in for one, and its products may lie higher still. Its barrier is that top above the whole molecule's bound state, as it's given. No barrier was searched between that state and the gas or a path's start, so the desorption barrier is taken as the binding's size. A reaction's values are those of the site where its path was followed, and its product may lie lower at another. A table of the fastest reaction's rates takes each method's own fastest at each temperature. A star marks what is bound to the surface, and ·H a molecule or ligand that has taken up a hydrogen.", "rates": {"about": "Rates are by transition-state theory, from each named method's energies on r²SCAN+rVV10's structures, with a value for each temperature. The spread is the range of the methods' logarithms. rev-vdW-DF2 and optB88-vdW are close kin, so their agreement shows little. Gases are ideal, with their translation, rigid rotation, symmetry number and spin. Calculated vibrations are r²SCAN+rVV10's harmonic ones, of the whole molecule and of the surface's light atoms that it engages. A small imaginary one counts as real, and any under 50 cm⁻¹ is raised to that. Estimated vibrations come from a rule of ours, which turns a gas's rigid motions into soft vibrations and is fitted to calculated ones, so their prefactors are only typical ones. On 919 calculated states, most of them outside that fit, it misses the free energy's thermal part by 12% on average (about 13-fold in a rate at 280 °C), and by far more with bulky ligands, so it's shifted to match a like calculated state where there is one. Every site is taken to cover 0.2 nm², to match the calculated one, to ignore its neighbours and to trap each molecule that strikes it while it's empty. Desorption follows from that by detailed balance. “At once” marks a constant over kT/h, about 10¹³ s⁻¹, where this theory fails and no spread is given. A reaction's rate is how fast an unreacted site is converted for good, if that were its only reaction. A product can fall back until its by-product leaves, or until a further step uses it up, which is assumed to take a second. Only the time that a site spends unreacted is counted, so a rate can exceed that step's. A reaction with no barrier, whose product lies below the bound molecule, is taken straight from the gas, with no wait as that molecule, so its rate is an upper limit. An H atom that splits off an arriving molecule on a metal is assumed not to return. The rate includes the wait for a molecule, so it can't exceed the collisions, and methods that all reach that limit may still differ on the barrier. Tunnelling, other conformers and a weakly bound molecule's free gliding are left out, so the spread isn't the whole error. These are single steps on an ideal face, and not rates of growth.", "celsius": [250, 400, 550], "pressures_Pa": {"precursor": 10, "co-reactant": 100}}, "surfaces": {"WC(0001)": {"is": "bare WC(0001), ending in W", "work_function_eV": {"r²SCAN+rVV10": 5.17}}, "Si₃N₄": {"is": "amorphous Si₃N₄ with 4.3 NH₂ and 4.3 NH per nm²", "note": "This is one patch of 1.2 nm² of one glass, whose sites differ from each other and from other patches'. Its top has tetrahedra that share an edge, which may be unusually reactive.", "slab's_band_edges_from_the_vacuum_eV": {"r²SCAN+rVV10": {"highest_filled": -4.53, "lowest_empty": -0.76}, "HSE06-D3(BJ)": {"highest_filled": -5.15, "lowest_empty": -0.75}}}}, "precursor_on_the_clean_surfaces": {"WC(0001)": {"cell": "0.88 nm², 84 atoms before the gas, 3×3 k-points and 570 eV", "whole_molecule": {"held_by": "3 bonds between its F and the face's W", "shortest_distances_Å": {"its F to the face's W": 2.07}, "its_most_stretched_bond": "Mo–F, by 12%", "bader_charge_of_the_bound_molecule_e": -1.24, "binding_energy_eV": {"r²SCAN+rVV10": -2.76, "rev-vdW-DF2": -2.41, "optB88-vdW": -2.65, "spread": "0.35 eV (13%)"}, "vibrations": "calculated", "desorption": {"log10_prefactor_per_second_at_400_C": 15.5, "log10_rate_constant_per_second": {"r²SCAN+rVV10": [-10.0, -4.3, -0.7], "rev-vdW-DF2": [-6.6, -1.6, 1.5], "optB88-vdW": [-8.9, -3.4, 0.0], "spread": [3.4, 2.7, 2.2]}}}, "fastest_reaction_by_r²SCAN+rVV10_at_400_C": {"equation": "MoF₆ → MoF₄* + F* + F*, in which further bonds part too", "doubts": ["Some of these results are doubtful; see the notes after them."], "sort": "scission of its Mo–F bond", "bader_charge_of_the_gas's_atoms_at_its_end_e": -2.42, "reaction_energy_eV": {"r²SCAN+rVV10": -5.58, "rev-vdW-DF2": -4.89, "optB88-vdW": -5.05, "spread": "0.69 eV (12%)"}, "vibrations": "calculated", "notes_on_the_results": {"doubts": ["No barrier was found on the path to its product, so its rate is an upper limit.", "Bonds other than its own changed too, and the energies include that.", "Its reaction energy is that of a lower form of the product, to which no way was calculated."]}}}, "Si₃N₄": {"cell": "1.16 nm², 105 atoms before the gas, 1×1 k-points and 570 eV", "whole_molecule": {"held_by": "1 bond between its Mo and the face's N and 4 hydrogen bonds between its F and the face's H", "shortest_distances_Å": {"its Mo to the face's N": 2.32, "its F to the face's H": 2.12}, "bader_charge_of_the_bound_molecule_e": -0.38, "binding_energy_eV": {"r²SCAN+rVV10": -1.23, "rev-vdW-DF2": -0.95, "optB88-vdW": -1.14, "HSE06-D3(BJ)": -1.15, "spread": "0.28 eV (23%)"}, "vibrations": "calculated", "desorption": {"log10_prefactor_per_second_at_400_C": 17.3, "log10_rate_constant_per_second": {"r²SCAN+rVV10": [7.0, 9.3, 10.8], "rev-vdW-DF2": [9.7, 11.4, 12.5], "optB88-vdW": [7.9, 10.0, 11.3], "HSE06-D3(BJ)": [7.8, 9.9, 11.3], "spread": [2.7, 2.1, 1.7]}}}, "fastest_reaction_by_r²SCAN+rVV10_at_400_C": {"equation": "N–H* + MoF₆ → N–MoF₅* + HF", "doubts": ["Some of these results are doubtful; see the notes after them."], "sort": "exchange of its F with the face's N–H", "lengths_at_its_top_Å": {"N–H, parting": 1.43, "Mo–F, parting": 1.9, "Mo–N, forming": 2.2}, "barrier_eV": {"r²SCAN+rVV10": 0.59, "rev-vdW-DF2": 0.58, "optB88-vdW": 0.62, "HSE06-D3(BJ)": 0.6, "spread": "0.04 eV (7%)"}, "reaction_energy_with_the_by_product_in_the_gas_eV": {"r²SCAN+rVV10": -0.37, "rev-vdW-DF2": -0.33, "optB88-vdW": -0.47, "HSE06-D3(BJ)": -0.64, "spread": "0.31 eV (84%)"}, "desorption_barrier_of_the_by_product_eV": {"r²SCAN+rVV10": 0.44, "rev-vdW-DF2": 0.39, "optB88-vdW": 0.44, "HSE06-D3(BJ)": 0.35, "spread": "0.09 eV (20%)"}, "vibrations": "calculated", "log10_prefactor_per_second_at_400_C": 12.1, "notes_on_the_results": {"doubts": ["Another proposed path, which might be lower, came to nothing in DFT."]}}, "other_reactions": [{"equation": "MoF₆ → MoF₅* + F*, opening one of the face's Si–N bonds", "r²SCAN+rVV10": {"reaction_energy_eV": -1.85}, "notes_on_the_results": {"doubts": ["At 400 °C its product mostly falls back."]}}]}}, "co_reactant_on_the_clean_surface": {"WC(0001)": {"cell": "0.88 nm², 84 atoms before the gas, 3×3 k-points and 510 eV", "whole_molecule": {"held_by": "2 bonds between its H and the face's W", "shortest_distances_Å": {"its H to the face's W": 1.9}, "its_most_stretched_bond": "H–H, by 14%", "bader_charge_of_the_bound_molecule_e": -0.13, "binding_energy_eV": {"r²SCAN+rVV10": -0.54, "rev-vdW-DF2": -0.45, "optB88-vdW": -0.41, "spread": "0.13 eV (24%)"}, "vibrations": "calculated", "desorption": {"log10_prefactor_per_second_at_400_C": 14.4, "log10_rate_constant_per_second": {"r²SCAN+rVV10": [10.2, 11.1, 11.7], "rev-vdW-DF2": [11.0, 11.7, 12.2], "optB88-vdW": [11.4, 12.1, 12.5], "spread": [1.2, 1.0, 0.8]}}}, "fastest_reaction_by_r²SCAN+rVV10_at_400_C": {"equation": "H₂ → H* + H*", "doubts": ["Some of these results are doubtful; see the notes after them."], "sort": "scission of its H–H bond", "lengths_at_its_top_Å": {"H–H, parting": 1.17}, "bader_charge_of_the_gas's_atoms_at_its_end_e": -1.15, "barrier_eV": {"r²SCAN+rVV10": 0.18, "rev-vdW-DF2": 0.19, "optB88-vdW": 0.21, "spread": "0.03 eV (17%)"}, "top_eV": {"r²SCAN+rVV10": -0.35, "rev-vdW-DF2": -0.26, "optB88-vdW": -0.2, "spread": "0.15 eV (43%)"}, "reaction_energy_eV": {"r²SCAN+rVV10": -2.3, "rev-vdW-DF2": -2.0, "optB88-vdW": -1.91, "spread": "0.39 eV (17%)"}, "vibrations": "calculated", "log10_prefactor_per_second_at_400_C": 12.7, "notes_on_the_results": {"doubts": ["Its reaction energy is that of a lower form of the product, to which no way was calculated."]}}, "log10_rate_of_the_fastest_reaction_per_site_per_second": {"r²SCAN+rVV10": [6.2, 6.1, 5.9], "rev-vdW-DF2": [6.1, 5.9, 5.6], "optB88-vdW": [5.9, 5.6, 5.3], "spread": [0.3, 0.5, 0.6]}}}, "co_reactant_on_what_the_precursor_leaves_at_250_C": {"Si₃N₄": {"the_fragment": "It's the product of N–H* + MoF₆ → N–MoF₅* + HF. The fragment is taken as given. By r²SCAN+rVV10 at 250 °C and 10 Pa it forms at 10^4.0 s⁻¹ for each site. That first reaction has doubts of its own. An atom that is called the face's may be the fragment's.", "cell": "1.16 nm², 110 atoms before the gas, 1×1 k-points and 570 eV", "whole_molecule": {"held_by": "no bond or hydrogen bond, going by distances", "shortest_distances_Å": {"its H to the face's Si": 3.14}, "bader_charge_of_the_bound_molecule_e": 0.0, "binding_energy_eV": {"r²SCAN+rVV10": -0.08, "rev-vdW-DF2": -0.09, "optB88-vdW": -0.11, "HSE06-D3(BJ)": -0.1, "spread": "0.03 eV"}, "vibrations": "calculated", "desorption": {"log10_prefactor_per_second_at_400_C": 12.4, "log10_rate_constant_per_second": {"r²SCAN+rVV10": [12.7, 12.6, 12.6], "rev-vdW-DF2": [12.6, 12.6, 12.5], "optB88-vdW": [12.4, 12.4, 12.4], "HSE06-D3(BJ)": [12.5, 12.5, 12.4], "spread": [0.3, 0.2, 0.2]}}}, "fastest_reaction_by_r²SCAN+rVV10_at_400_C": {"equation": "MoF₅* + H₂ → MoHF₄* + HF", "doubts": ["Some of these results are doubtful; see the notes after them."], "sort": "transfer of its hydrogen to the fragment's F", "lengths_at_its_top_Å": {"H–H, parting": 2.05, "Mo–F, parting": 3.18, "Mo–H, forming": 1.65}, "barrier_eV": {"r²SCAN+rVV10": 0.89, "rev-vdW-DF2": 0.95, "optB88-vdW": 1.01, "HSE06-D3(BJ)": 0.98, "spread": "0.12 eV (13%)"}, "top_eV": {"r²SCAN+rVV10": 0.81, "rev-vdW-DF2": 0.86, "optB88-vdW": 0.9, "HSE06-D3(BJ)": 0.88, "spread": "0.09 eV (11%)"}, "reaction_energy_with_the_by_product_in_the_gas_eV": {"r²SCAN+rVV10": 1.25, "rev-vdW-DF2": 1.23, "optB88-vdW": 1.31, "HSE06-D3(BJ)": 0.86, "spread": "0.45 eV (36%)"}, "the_same_with_the_product_settled_to_a_lower_form_which_the_rates_do_not_use_eV": {"r²SCAN+rVV10": 1.02, "rev-vdW-DF2": 0.99, "optB88-vdW": 1.09, "HSE06-D3(BJ)": 0.54, "spread": "0.55 eV (54%)"}, "desorption_barrier_of_the_by_product_eV": {"r²SCAN+rVV10": 0.64, "rev-vdW-DF2": 0.59, "optB88-vdW": 0.63, "HSE06-D3(BJ)": 0.6, "spread": "0.05 eV (8%)"}, "vibrations": "calculated", "log10_prefactor_per_second_at_400_C": 9.0, "notes_on_the_results": {"doubts": ["Its saddle is very loose, or another motion's."]}}, "log10_rate_of_the_fastest_reaction_per_site_per_second": {"r²SCAN+rVV10": [-6.8, -4.6, -3.3], "rev-vdW-DF2": [-7.2, -5.0, -3.6], "optB88-vdW": [-7.6, -5.2, -3.8], "HSE06-D3(BJ)": [-7.3, -5.1, -3.7], "spread": [0.8, 0.6, 0.5]}}}, "comparison": {"about": "These are calculated steps on ideal slabs, and no forecast of whether or where a film grows, even where the methods agree. A rule that we built on such steps called 22 of 50 published cases of selective deposition rightly (44%), where always saying “no selectivity” gets 25. What follows comes from the same states as the rates above. The precursor's uptake is how often an empty site gains it for at least a second. Where the bound molecule stays that long, every collision is assumed to count, less any that a calculated saddle before that state turns back. Otherwise it's the collisions times the chance of its likeliest reaction that leaves its central atom there. It has a range where a product can fall back or carry that atom off, or where the whole molecule, if it ignored its neighbours, would fill most sites but leaves within a second, as the further step that uses that state up takes a second or no time. Where r²SCAN+rVV10 has a by-product leave within that second, its calculated exit is the further step, and gives no range.", "log10_of_the_precursor's_uptake_on_WC(0001)_over_that_on_Si₃N₄": {"r²SCAN+rVV10": [0.2, 1.0, 1.7], "rev-vdW-DF2": [2.2, 2.9, 3.3], "optB88-vdW": [0.5, 1.8, "1.4 to 2.4"], "spread": [2.0, 1.9, 1.9]}, "at_400_C": "By r²SCAN+rVV10, on WC(0001) the precursor binds by 2.8 eV and stays, and is assumed to be taken up at every collision, which is an upper limit, as any barrier on its way in is left out. On Si₃N₄ the precursor is taken up by reacting (N–H* + MoF₆ → N–MoF₅* + HF), at about 10^3 s⁻¹. Its calculated uptake is at least tenfold faster on WC(0001) by all 3 methods. It's over 1 s⁻¹ on both by all 3 methods."}, "run_times": {"about": "Measured hours of all the calculations that this pair draws on, most of which other records share. A card is a GPU.", "programs": ["dft", "dft", "PET-MAD-S 1.6.0", "simple-dftd3 1.7"], "r²SCAN+rVV10": {"core_hours": 374.15}, "rev-vdW-DF2": {"core_hours": 34.53}, "optB88-vdW": {"core_hours": 28.91}, "HSE06-D3(BJ)": {"core_hours": 2.89, "card_hours": 0.09}, "searches, and other runs": {"core_hours": 154.0, "card_hours": 0.1}}}